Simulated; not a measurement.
{"formula": "Y2Ni2Si", "space_group": "C2/c", "property": "electric field gradients and quadrupole couplings", "method": {"name": "r²SCAN", "program": "our DFT code", "known_error": "In our tests on 74 crystals, 83 quadrupole couplings of various elements lay typically 10% from the measured ones, and within 25% four times in five, though small ones can be far off."}, "notes": ["The gradients are for atoms at rest. Vzz is the tensor's principal value of largest size. A coupling is the size of eQVzz/h, for the isotope's tabulated quadrupole moment Q (Stone, IAEA, INDC(NDS)-0833, 2021).", "The gradient at Ni is less sure than the known error says. In our repeats of gradients over 0.3 × 10²¹ V/m² that passed our other checks, our DFT code's and VASP's sizes differed by over a quarter at 17 of 48 sites of Ni and 12 of 44 of Ir, against 4% of all others."], "caution": "Some of these results are doubtful; see the notes after them.", "structure": {"cell": {"a": 9.042, "b": 5.345, "c": 7.532, "beta": 102.85}, "sites": [["Y", "8f", 0.1516, 0.1308, 0.152], ["Ni", "8f", 0.1275, 0.372, 0.4999], ["Si", "4e", 0, 0.6304, 0.25]], "relaxed_in": "r²SCAN", "starting_structure": "a calculated one from the Alexandria database"}, "values": {"sites": {"Y": {"Vzz_1e21_V_per_m2": 6.65, "asymmetry": 0.54}, "Ni": {"Vzz_1e21_V_per_m2": 4.97, "asymmetry": 0.12, "Vzz_axis": "at 87° to its shortest bond (to Si)", "isotope": "61Ni", "quadrupole_coupling_size_MHz": 19.5, "highest_NQR_line_MHz": 9.76}, "Si": {"Vzz_1e21_V_per_m2": -0.78, "asymmetry": 0.39}}}, "ground_state": {"method": "r²SCAN", "program": "our DFT code", "energy_above_hull_meV_per_atom": 20, "magnetic_order": "none"}, "notes_on_the_results": {"notes": ["Among the atoms of Ni, Vzz lies along 2 different directions.", "By Löwdin's projections, Ni's d orbitals hold 8.88 electrons, and dxy + dx²−y² − (dxz + dyz)/2 − dz² is −0.07, with z along the axis of Vzz. These counts move charge from anions to cations, so they compare only between sites with like neighbours, and to about 0.03 electron. A positive imbalance makes Vzz more positive, but uneven p orbitals, which aren't counted, often outweigh it.", "At Y and Si, a coarser mesh of k-points may change the gradient by up to a quarter, or by 0.04 × 10²¹ V/m² where it is small.", "The remaining notes are on the crystal's structure and ground state.", "Another structure of this formula, one built by analogy with a form of Y₂Ni₂Sn, in space group Immm, lies 11 meV per atom below the crystal."]}, "run_times": {"this_property": ["Our DFT code, r²SCAN single point with electric field gradients, 2 runs (10 atoms): 25 s (1,152 k-points) and 40 s (2,304 k-points) on 16 vCPUs (AMD EPYC).", "Our DFT code, r²SCAN single point (10 atoms, 540 k-points): 14 s on 16 vCPUs (AMD EPYC).", "Together these used 21 vCPU-minutes."]}}